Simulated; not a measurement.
{"formula": "PtSi64", "space_group": "P-43m", "property": "elastic stiffness", "method": {"name": "r²SCAN, from the stresses under small strains with the atoms relaxed, at 0 K", "program": "dft", "known_error": "In our tests of r²SCAN on semiconductors and insulators without moments, the bulk modulus was typically 6% from the measured one (167 crystals), and the shear modulus 4%, mostly too high (57)."}, "notes": ["The values leave out spin–orbit coupling.", "The remaining notes are on the crystal's structure and ground state.", "In an intermetallic compound, boride, carbide or silicide of a transition metal, the gap in r²SCAN can be too wide as well as too narrow."], "caution": "Some of these results are doubtful; see the notes after them.", "values": {"bulk_modulus_GPa": null, "shear_modulus_GPa": null, "young_modulus_GPa": null, "poisson_ratio": null, "elastically_stable": null, "elastic_constants_GPa": null, "density_g_per_cm3": 2.55}, "structure": {"cell": {"a": 10.911}, "sites": [["Pt", "1a", 0, 0, 0], ["Si", "4e", 0.1305, 0.1305, 0.1305], ["Si", "4e", 0.2537, 0.2537, 0.2537], ["Si", "4e", 0.625, 0.625, 0.625], ["Si", "4e", 0.7499, 0.7499, 0.7499], ["Si", "6f", 0.2517, 0, 0], ["Si", "6g", 0.2501, 0.5, 0.5], ["Si", "12h", 0.2498, 0.5, 0], ["Si", "12i", 0.1254, 0.1254, 0.625], ["Si", "12i", 0.3758, 0.3758, 0.1245]], "relaxed_in": "r²SCAN", "starting_structure": "a calculated one from the Open Quantum Materials Database"}, "ground_state": {"method": "r²SCAN", "program": "dft", "energy_above_hull_meV_per_atom": 43, "magnetic_order": "none"}, "notes_on_the_results": {"notes": ["A strain of about 1% moves atoms by up to 0.29 Å, too far for the stresses to be taken as linear in it, so there are no reliable elastic constants. The crystal is very soft along that motion, or unstable. Atoms of the site Pt move furthest, one of them roughly along b, under the strain ε₂ = +1%, ε₅ = −1.5%.", "A linear fit to the stresses all the same gives, in GPa, C₁₁ = 164, C₁₂ = 63.7, C₄₄ = 63.7 (atoms relaxed under strains of about 1%). Hill's mean of those gives a bulk modulus of 97.1 GPa and a shear modulus of 57.8 GPa. These numbers may be far off, and don't count as results.", "The remaining notes are on the crystal's structure and ground state.", "The ground state's band edges weren't searched for again with spin–orbit coupling, so its gap with that may be too wide."]}, "run_times": {"this_property": ["r²SCAN relaxation in a fixed cell for the elastic constants, 2 runs (65 atoms, 7×7×7 k-mesh): 24 min (8 steps) and 32 min (9 steps) on 16 vCPUs (AMD EPYC)."]}}